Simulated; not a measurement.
{"formula": "BaAg2In", "space_group": "P6_3/mmc", "property": "plasma frequency and Fermi velocity", "method": {"name": "r²SCAN", "program": "The DFT code and BoltzTraP2 26.3.1", "known_error": "In our tests on 28 metals, its plasma frequencies missed the measured ones by 13% in the median and were mostly too high, most of all in the magnets Fe and FeSn, at 1.7 and 2.6 times the measured."}, "notes": ["BoltzTraP2 interpolated the bands from 200 irreducible k-points. The sums over the Fermi surface are at 300 K, without spin–orbit coupling. The plasma frequency is Drude's, unscreened. All electrons are taken to have one mean free path λ, which isn't calculated. Correlations that make electrons heavier are left out."], "structure": {"cell": {"a": 4.844, "c": 11.379}, "sites": [["Ba", "2c", "1/3", "2/3", 0.25], ["Ag", "4f", "1/3", "2/3", 0.5441], ["In", "2a", 0, 0, 0]], "relaxed_in": "r²SCAN", "starting_structure": "a calculated one from the Alexandria database"}, "values": {"plasma_frequency_eV": 4.67, "rms_fermi_velocity_1e5_m_per_s": 6.55, "resistivity_times_mean_free_path_1e-16_ohm_m2": 17.1, "lowest_plasma_frequency_eV": 2.48, "highest_plasma_frequency_eV": 5.45, "resistivity_times_mean_free_path_along_best_axis_1e-16_ohm_m2": 13.6, "resistivity_times_mean_free_path_along_worst_axis_1e-16_ohm_m2": 34.9}, "ground_state": {"method": "r²SCAN", "program": "dft", "energy_above_hull_meV_per_atom": 48, "magnetic_order": "none"}, "notes_on_the_results": {"notes": ["The plasma frequency is 5.45 eV in the ab plane and 2.48 along c, with a root mean square of 4.67. On their own k-mesh, these sums have 0.56 states per eV and atom at the Fermi level.", "The resistivity times λ is 13.6 × 10⁻¹⁶ Ω m² in the ab plane and 34.9 along c, with a harmonic mean of 17.1."]}, "run_times": {"this_property": ["r²SCAN single point with band energies, 2 runs (8 atoms, 256 k-points): 19 s (bands at 42 k-points) and 25 s (bands at 96 k-points) on 4 vCPUs (Intel Xeon).", "r²SCAN single point with band energies, 3 runs (8 atoms, 256 k-points): from 9 s (bands at 200 k-points) to 18 s (bands at 320 k-points) on 16 vCPUs (AMD EPYC), summing to 38 s.", "BoltzTraP2, band interpolation and Boltzmann transport, 3 runs (8 atoms, 6 bands): from 7 s (42 irreducible k-points) to 9 s (200 irreducible k-points) on 4 vCPUs (Intel Xeon), summing to 24 s.", "Together these used 15 vCPU-minutes."]}}